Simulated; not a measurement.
{"formula": "Ba8Sn2Sb", "space_group": "C2/m", "property": "magnetic ground state among collinear orders", "method": {"name": "r²SCAN", "program": "dft", "known_error": "On metals with no moment on V to Ni or in an f shell in our tests, it told rightly whether a magnet has a net moment or is an antiferromagnet in 4 of 7, gave moments to 7 of 18 that have no magnetic order, and made weak magnets' moments several times too large. Its competing phases and elements may have used any of our builds. Put on one zero, their energies agreed within 0.13 meV per atom in nine of ten, but about one magnetic run in fifty ended in another state."}, "notes": ["The moments are spins alone, and a site's is that within a sphere whose radius is about 0.4 of its atom's shortest bond.", "A label such as Ba1 counts that element's sites, in the structure's order.", "The values leave out spin–orbit coupling."], "caution": "Some of these results are doubtful; see the notes after them.", "values": {"magnetic_order": "antiferromagnetic", "kind_of_order_is_decided_in_this_method": true, "net_moment_μB_per_formula_unit": 0.0, "site_moments_μB": {"Ba1": [0.05, -0.05], "Ba2": [0.07, -0.07], "Ba3": [0.15, -0.15], "Ba4": [0.08, -0.08], "Sn": [0.01, -0.01]}, "list_of_orders": [{"order": "the ground state's order (spins opposed in none of the Ba3–Ba3 pairs at 3.94 Å and all of the Ba4–Ba4 pairs at 4.00 Å)", "energy_meV_per_magnetic_atom": -2.1}, {"order": "parallel spins", "energy_meV_per_magnetic_atom": 0}, {"order": "spins opposed in all of the Ba3–Ba3 pairs at 3.94 Å, all of the Ba4–Ba4 pairs at 4.00 Å and none of the Ba2–Ba3 pairs at 4.10 Å", "energy_meV_per_magnetic_atom": 1.6}]}, "structure": {"cell": {"a": 23.575, "b": 5.719, "c": 8.076, "beta": 104.82}, "sites": [["Ba", "4i", 0.0937, 0, 0.4387], ["Ba", "4i", 0.1652, 0, 0.9898], ["Ba", "4i", 0.2756, 0, 0.669], ["Ba", "4i", 0.463, 0, 0.1973], ["Sn", "4i", 0.3192, 0, 0.2683], ["Sb", "2a", 0, 0, 0]], "relaxed_in": "r²SCAN", "starting_structure": "a calculated one from the Alexandria database"}, "ground_state": {"method": "r²SCAN", "program": "dft", "energy_above_hull_meV_per_atom": null}, "notes_on_the_results": {"notes": ["By their coarse meshes of k-points, the list's energies can be several meV off.", "Spins are parallel out to 3.92 Å, and opposed in all of the Ba4–Ba4 pairs at 4.01 Å and in none at 4.75 Å. Each spin is spread over several atoms or lies between them. The spin density's absolute value adds up to 3.58 μB per formula unit, and the moments within atomic spheres, without their signs, to 0.70. The state that counts as parallel spins has a net moment of 1.81 μB per formula unit, though part of that state's own spin density is opposed, so that its absolute value adds up to 3.71. DFT often gives a metal weak moments that the real one lacks, so this one's may not be real.", "This is the lowest state found from 23 collinear starts. The list's distances and energies, per magnetic atom, are from rougher runs with fewer k-points, on the structure relaxed from parallel spins. With the two compared states relaxed and with the full k-points, this state lies 4.3 meV per magnetic atom below parallel spins. Most of the moment lies outside the spheres of the atoms that count as magnetic, so these energies aren't couplings between those atoms' spins. The list leaves out the starts that lost their opposed spins, or that were compared only on other k-points, and some higher states. On the structure relaxed from parallel spins, this order lies 3.8 meV per magnetic atom below them with the full k-points, and 3.8 below them with a finer mesh. The atoms that count as magnetic here are half of the Ba."]}}